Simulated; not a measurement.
{"formula": "CoIr8", "space_group": "I4/mmm", "property": "relaxed structure and formation energy", "method": {"name": "r²SCAN", "program": "dft", "known_error": "On magnetic metals in our tests, it missed measured formation enthalpies by 0.08 eV per atom and volumes by 2% on average. Its competing phases and elements may have used one too. Put on one zero, their energies agreed within 0.13 meV per atom in nine of ten, but about one magnetic run in fifty ended in another state."}, "notes": ["A learned potential took the relaxation's first steps, and DFT finished it. No distortion of lower symmetry was looked for, except any that an order of spins or orbitals brings, so the crystal may be unstable against one.", "The values with spin–orbit coupling rest on a further run, with no atom moved and the spins started along c. All the others leave it out.", "The hull is built from a list of measured and predicted phases of these elements, in the same method. Most of those were relaxed by a learned potential and then loosely by DFT, which in a few left the potential's cell as it was.", "In our tests the cohesive energies of 22 transition metals missed by 0.4 eV per atom on average, and a compound carries its elements' errors in proportion.", "The states at the Fermi level are averaged over about 0.1 eV.", "A label such as Ir1 counts that element's sites, in the structure's order.", "The formation energy is relative to ferromagnetic fcc Co (lower in r²SCAN than its usual form) and fcc Ir.", "Our list of phases has no other structure of this formula, so none was compared.", "r²SCAN puts the magnetic metals Cr, Fe and Co too low in energy beside many of their compounds, so one that has been made can seem unstable, most of all where that element is among its competing phases. In our tests, the formation energies of CoSb, Co₂P, Zr₂Co, HfCo₂, FeGe, FeSi and Cr₃Si lay about 0.1 to 0.2 eV per atom above measured ones, but those of Pt's alloys with Cr or Fe (CrPt₃, FePt, FePt₃ and Fe₃Pt) lay about as far below.", "r²SCAN can give a metal moments that are too large, or that the real one lacks, and can choose the wrong order."], "structure": {"cell": {"a": 8.096, "c": 3.819}, "sites": [["Co", "2a", 0, 0, 0], ["Ir", "8h", 0.3339, 0.3339, 0], ["Ir", "8i", 0.3319, 0, 0]], "relaxed_in": "r²SCAN", "before_relaxation": {"source": "a calculated one from the Alexandria database", "space_group": "I4/mmm", "cell": {"a": 8.14, "c": 3.844}, "sites": [["Co", "2a", 0, 0, 0], ["Ir", "8h", 0.3344, 0.3344, 0], ["Ir", "8i", 0.3318, 0, 0]]}}, "values": {"formation_energy_eV_per_atom": 0.025, "energy_above_hull_meV_per_atom": 25, "cohesive_energy_eV_per_atom": 6.83, "band_gap_eV": 0.0, "states_at_fermi_level_per_eV_per_atom": 0.93, "unenhanced_sommerfeld_coefficient_mJ_per_K2_per_mol_of_atoms": 2.2, "density_g_per_cm3": 21.18, "volume_Å3_per_atom": 13.91, "magnetic_order": "antiferromagnetic", "kind_of_order_is_decided_in_this_method": true, "net_moment_μB_per_formula_unit": 0.0, "formation_energy_with_spin_orbit_eV_per_atom": 0.018, "band_gap_with_spin_orbit_eV": 0.0, "states_at_fermi_level_with_spin_orbit_per_eV_per_atom": 0.92, "dimensions_of_bonding": 3, "is_polar": false, "nearest_neighbours_Å": {"Co–Ir": 2.69, "Ir–Ir": 2.69}, "neighbours": {"Co": "12 Ir (4 at 2.69 and 8 at 2.70 Å) [cuboctahedron]", "Ir1": "10 Ir (6 at 2.69, 2 at 2.70 and 2 at 2.71 Å) and 2 Co at 2.70 Å [cuboctahedron]", "Ir2": "1 Co at 2.69 Å and 11 Ir at 2.69 to 2.72 Å [cuboctahedron]"}, "shortest_distances_of_other_pairs_Å": {"Co–Co": 3.82}, "lowest_mixture_of_other_formulas": [{"formula": "Ir", "share_of_atoms": 0.889}, {"formula": "Co", "share_of_atoms": 0.111}], "energy_above_that_mixture_meV_per_atom": 25}, "notes_on_the_results": {"notes": ["The relaxed crystal is itself among the listed phases, one from Alexandria."]}, "run_times": {"relaxation_and_ground_state": ["The learned potential PET-OMat, first guess at the structure, which DFT may not use (9 atoms): 9 s on 4 vCPUs (AMD EPYC).", "r²SCAN single point, 4 runs (9 atoms): from 6 s (360 k-points, light settings) to 21 s (648 k-points, spin-polarised) on 4 vCPUs (AMD EPYC), summing to 46 s.", "r²SCAN single point, 4 runs (18 atoms, spin-polarised): from 8 s to 18 s (both of those: 180 k-points, light settings) on 16 vCPUs (AMD EPYC), summing to 52 s.", "r²SCAN relaxation (9 atoms, 320 k-points, spin-polarised, 4 steps): 12 s on 16 vCPUs (AMD EPYC).", "r²SCAN single point (18 atoms, 350 k-points, spin-polarised): 2.2 min on 16 vCPUs (AMD EPYC).", "r²SCAN single point with band energies (18 atoms, 350 k-points, bands at 109 k-points, spin-polarised): 29 s on 16 vCPUs (AMD EPYC).", "r²SCAN single point with density of states (18 atoms, 108 k-points, 864-point k-mesh for the density of states, spin-polarised): 20 s on 16 vCPUs (AMD EPYC).", "r²SCAN+SOC single point with density of states (18 atoms, 108 k-points, 864-point k-mesh for the density of states): 7.6 min on 16 vCPUs (AMD EPYC).", "Together these used 3.2 vCPU-hours."]}}